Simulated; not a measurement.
{"material": "amorphous Sm₀.₈Si₀.₂O₁.₃₇N₀.₁₅ on Ge", "family": "amorphous insulators on silicon, germanium and other cubic channels", "design": {"channel": "Ge", "host": "Sm", "guest": "Si", "share": 0.2, "nitrogen": 0.1}, "what": "one periodic stack of amorphous Sm₀.₈Si₀.₂O₁.₃₇N₀.₁₅ and Ge(001), with two interfaces", "formula": "Sm39Ge88N9O81Si10", "method": "A stack is periodic, with two abrupt interfaces on Ge(001), and has no native oxide, interlayer, hydrogen or fixed charge. The insulator has just enough extra anions to take the electrons of the faces' cut bonds. The insulator was melted and quenched between the faces by the learned potential PET-MAD, with every mass set to 25 u, under restraints that keep the channel whole, its back bonds free of anions, the anions apart and the film unpolarised. Then r²SCAN relaxed it for up to about eight steps at one k-point, with the channel's inner planes held, and lined up the two sides by the potentials at their atoms. The insulator's edges are medians over 6 cells of the glass alone, which PET-MAD quenched and r²SCAN relaxed. They are from PBE0 with 1/ε∞ of exact exchange, in one snapshot of PET-MAD's zero-point and 300 K vibrations. The channel's edges are HSE06's at r²SCAN's lattice, with the valence edge raised as spin–orbit coupling raises r²SCAN's. The code is our DFT code, but for the channel's lattice and spin–orbit shift and the glass's ε∞, which are VASP's.", "check_against_measurements": {"summary": "This method failed its check, against internal photoemission from one group on 12 channels and photoemission from seven groups on silicon. Between channels, a change in the insulator's conduction edge over the channel's valence edge was 0.68 eV off (root mean square), where 0.5 was allowed and predicting no change gives 0.70. A change of insulator was 0.69 eV off for electrons, against 0.64, and 0.87 for holes, against 0.92. Without silica, both were about twice as far off as predicting no change. Against internal photoemission, the conduction edges of insulators other than silica lay 0.5 eV too low on silicon, on average, and 0.5 eV too high on germanium. Barriers for holes were 0.7 eV too high on average, and Al₂O₃'s and HfO₂'s on silicon 0.9 to 2.3 eV too high. Nine of the alloy channels weren't compared, SiGe among them. The channel's gap, which the barrier for electrons subtracts, is unchecked, as are the density, the permittivity and the bonds.", "properties": {}}, "known_limit": "Where our DFT code holds a lanthanide's 4f shell in the core, it uses pslibrary's PAW files with an added f projector. That projector was set by agreement with VASP, so a repeat in VASP isn't wholly independent.", "caveats": ["The potential feels no long-range field, and it sets where the ions near the interface end up, and so the interface's dipole. Melting eight pairs again in r²SCAN moved their mean barriers by up to 0.7 eV, and the standard errors leave that out.", "A stack has a gap if r²SCAN gives it over 0.3 eV at its one k-point. The others are averaged in, and the mean is unsound if they are the majority.", "The learned potential treated Sm as Y. DFT has Sm with its 4f shell in the core, so the edges leave out any 4f levels.", "By our own rule, a cell is partly crystallised if its cations' strongest Bragg peak is over half a perfect crystal's. Glassy ones have 0.15 to 0.4 of it, and some lie between.", "The hybrid's gaps of these glasses can miss those of real films by about 2 eV either way. Silica's is 9.9 eV against a measured 8.9 (Afanas'ev and Stesmans, 2000)."], "this_stack": {"electron_barrier_ev": 2.155, "hole_barrier_ev": 2.04, "r2scan_gap_at_one_k_point_ev": 0.843}, "mean_of_all_stacks": {"electron_barrier_ev": 2.37, "hole_barrier_ev": 1.825, "percent_with_a_gap": 80.0}, "partly_crystallised": false, "strongest_bragg_peak_of_the_cations": 0.178, "mean_atom_of_the_channel_faces": {"bonds_to_insulator_anions": 1.938, "bonds_to_insulator_cations": 0.0, "bonds_along_the_face": 0.0, "share_with_under_four_bonds": 0.062}, "largest_force_left_ev_angstrom": 0.428, "quench_ps": 13.8, "structure_from_learned_potential": {"lattice_angstrom": [[11.361, 0.0, 0.0], [0.0, 11.361, 0.0], [0.0, 0.0, 32.808]], "sites_fractional": [["Ge", 0.0013, 0.9735, 0.4269], ["Ge", 0.2551, 0.2777, 0.4396], ["Ge", 0.9943, 0.4836, 0.4288], ["Ge", 0.2704, 0.7664, 0.4279], ["Ge", 0.4836, 0.978, 0.4294], ["Ge", 0.7554, 0.2772, 0.439], ["Ge", 0.475, 0.4719, 0.4339], ["Ge", 0.7837, 0.7675, 0.4374], ["Ge", 0.1313, 0.3713, 0.3872], ["Ge", 0.3671, 0.1311, 0.3943], ["Ge", 0.1313, 0.8664, 0.3826], ["Ge", 0.3807, 0.6193, 0.3897], ["Ge", 0.6241, 0.3772, 0.39], ["Ge", 0.8726, 0.1258, 0.3949], ["Ge", 0.6291, 0.8637, 0.3913], ["Ge", 0.8784, 0.6288, 0.39], ["Ge", 0.9972, 0.2466, 0.3477], ["Ge", 0.2538, 0.0064, 0.3462], ["Ge", 0.9991, 0.7454, 0.3441], ["Ge", 0.2508, 0.5021, 0.3459], ["Ge", 0.4981, 0.2474, 0.3483], ["Ge", 0.7493, 0.0002, 0.3491], ["Ge", 0.5031, 0.746, 0.3466], ["Ge", 0.7502, 0.503, 0.3472], ["Ge", 0.125, 0.125, 0.303], ["Ge", 0.375, 0.375, 0.303], ["Ge", 0.125, 0.625, 0.303], ["Ge", 0.375, 0.875, 0.303], ["Ge", 0.625, 0.125, 0.303], ["Ge", 0.875, 0.375, 0.303], ["Ge", 0.625, 0.625, 0.303], ["Ge", 0.875, 0.875, 0.303], ["Ge", 0.0, 0.0, 0.2597], ["Ge", 0.25, 0.25, 0.2597], ["Ge", 0.0, 0.5, 0.2597], ["Ge", 0.25, 0.75, 0.2597], ["Ge", 0.5, 0.0, 0.2597], ["Ge", 0.75, 0.25, 0.2597], ["Ge", 0.5, 0.5, 0.2597], ["Ge", 0.75, 0.75, 0.2597], ["Ge", 0.125, 0.375, 0.2164], ["Ge", 0.375, 0.125, 0.2164], ["Ge", 0.125, 0.875, 0.2164], ["Ge", 0.375, 0.625, 0.2164], ["Ge", 0.625, 0.375, 0.2164], ["Ge", 0.875, 0.125, 0.2164], ["Ge", 0.625, 0.875, 0.2164], ["Ge", 0.875, 0.625, 0.2164], ["Ge", 0.0, 0.25, 0.1731], ["Ge", 0.25, 0.0, 0.1731], ["Ge", 0.0, 0.75, 0.1731], ["Ge", 0.25, 0.5, 0.1731], ["Ge", 0.5, 0.25, 0.1731], ["Ge", 0.75, 0.0, 0.1731], ["Ge", 0.5, 0.75, 0.1731], ["Ge", 0.75, 0.5, 0.1731], ["Ge", 0.125, 0.125, 0.1299], ["Ge", 0.375, 0.375, 0.1299], ["Ge", 0.125, 0.625, 0.1299], ["Ge", 0.375, 0.875, 0.1299], ["Ge", 0.625, 0.125, 0.1299], ["Ge", 0.875, 0.375, 0.1299], ["Ge", 0.625, 0.625, 0.1299], ["Ge", 0.875, 0.875, 0.1299], ["Ge", 0.9958, 0.0006, 0.0825], ["Ge", 0.2504, 0.2474, 0.0874], ["Ge", 0.0064, 0.4971, 0.0861], ["Ge", 0.2502, 0.7489, 0.083], ["Ge", 0.5004, 0.0003, 0.0856], ["Ge", 0.7544, 0.2497, 0.0867], ["Ge", 0.4986, 0.5091, 0.0854], ["Ge", 0.7459, 0.7585, 0.0829], ["Ge", 0.14, 0.3753, 0.0429], ["Ge", 0.3721, 0.1246, 0.0434], ["Ge", 0.1281, 0.8767, 0.037], ["Ge", 0.3838, 0.6342, 0.0371], ["Ge", 0.6343, 0.3855, 0.0469], ["Ge", 0.8684, 0.1293, 0.0377], ["Ge", 0.6302, 0.9029, 0.0361], ["Ge", 0.8728, 0.6157, 0.0442], ["Ge", 0.0044, 0.2633, 0.9996], ["Ge", 0.2798, 0.9818, 0.994], ["Ge", 0.9745, 0.7577, 0.0022], ["Ge", 0.2782, 0.4815, 0.9959], ["Ge", 0.4983, 0.2676, 0.0091], ["Ge", 0.6912, 0.0899, 0.9891], ["Ge", 0.4983, 0.782, 0.9929], ["Ge", 0.7827, 0.4665, 0.998], ["Sm", 0.2957, 0.9945, 0.6594], ["N", 0.3726, 0.3705, 0.4587], ["O", 0.5647, 0.7339, 0.9471], ["O", 0.4772, 0.9144, 0.6423], ["O", 0.2162, 0.3346, 0.6512], ["O", 0.9165, 0.0032, 0.8857], ["O", 0.3151, 0.8958, 0.7176], ["O", 0.6307, 0.6477, 0.8617], ["Sm", 0.9531, 0.5981, 0.6707], ["O", 0.4586, 0.9044, 0.8503], ["Sm", 0.1702, 0.5131, 0.7475], ["Sm", 0.4792, 0.4863, 0.8303], ["O", 0.2762, 0.3512, 0.7407], ["Sm", 0.5762, 0.0904, 0.6248], ["O", 0.3998, 0.1525, 0.6355], ["Sm", 0.1013, 0.2611, 0.8345], ["O", 0.0261, 0.2091, 0.7451], ["O", 0.5239, 0.9893, 0.762], ["N", 0.8677, 0.4127, 0.5468], ["N", 0.3016, 0.6516, 0.7532], ["O", 0.0983, 0.4182, 0.8729], ["O", 0.9822, 0.404, 0.7032], ["Sm", 0.7339, 0.2486, 0.5551], ["Sm", 0.0808, 0.2039, 0.6782], ["O", 0.0725, 0.9781, 0.8242], ["Sm", 0.3297, 0.7144, 0.6913], ["O", 0.9265, 0.1605, 0.8227], ["Sm", 0.3719, 0.2632, 0.6866], ["O", 0.6253, 0.561, 0.7872], ["O", 0.4046, 0.9199, 0.5458], ["Sm", 0.438, 0.8155, 0.7767], ["O", 0.9896, 0.7566, 0.5271], ["Sm", 0.2415, 0.9017, 0.5135], ["N", 0.5846, 0.1965, 0.968], ["O", 0.7094, 0.0996, 0.8728], ["O", 0.6946, 0.3116, 0.4878], ["O", 0.5875, 0.4341, 0.5588], ["O", 0.2528, 0.8137, 0.6377], ["O", 0.0194, 0.4084, 0.7834], ["O", 0.5297, 0.5301, 0.4813], ["Sm", 0.9075, 0.9567, 0.673], ["O", 0.4502, 0.221, 0.7608], ["O", 0.8259, 0.6661, 0.8125], ["O", 0.4114, 0.3873, 0.9825], ["O", 0.1647, 0.2484, 0.4816], ["O", 0.8462, 0.6597, 0.7211], ["O", 0.2659, 0.4877, 0.553], ["O", 0.2103, 0.7294, 0.4754], ["O", 0.1039, 0.9689, 0.5554], ["O", 0.8823, 0.8893, 0.4521], ["Sm", 0.2401, 0.9293, 0.8621], ["Sm", 0.2223, 0.5007, 0.6217], ["O", 0.7557, 0.5261, 0.9491], ["N", 0.596, 0.1399, 0.7017], ["O", 0.0855, 0.0142, 0.647], ["Si", 0.7789, 0.0022, 0.9011], ["O", 0.1531, 0.132, 0.8806], ["O", 0.6814, 0.2622, 0.621], ["Si", 0.6831, 0.6649, 0.8159], ["O", 0.6322, 0.0853, 0.5615], ["Sm", 0.4189, 0.4204, 0.5242], ["Sm", 0.7329, 0.2813, 0.6837], ["Sm", 0.6323, 0.9653, 0.8291], ["O", 0.7755, 0.9271, 0.7264], ["O", 0.6452, 0.7913, 0.7956], ["Sm", 0.4063, 0.7812, 0.5937], ["Sm", 0.7083, 0.5069, 0.5107], ["Si", 0.3238, 0.2723, 0.7795], ["O", 0.2189, 0.0398, 0.9481], ["O", 0.8898, 0.3687, 0.4478], ["O", 0.7976, 0.8657, 0.5436], ["O", 0.3101, 0.245, 0.9224], ["Sm", 0.6, 0.9135, 0.6978], ["Sm", 0.8764, 0.8089, 0.7652], ["Sm", 0.7363, 0.782, 0.6104], ["Sm", 0.9478, 0.4307, 0.919], ["O", 0.5744, 0.342, 0.8601], ["O", 0.724, 0.9475, 0.6432], ["Si", 0.2521, 0.6966, 0.8009], ["O", 0.3332, 0.364, 0.8166], ["O", 0.8419, 0.9591, 0.8093], ["Sm", 0.1803, 0.991, 0.759], ["Sm", 0.7374, 0.2657, 0.839], ["O", 0.2278, 0.7537, 0.5593], ["Si", 0.8963, 0.5144, 0.582], ["N", 0.8959, 0.3651, 0.9814], ["O", 0.8641, 0.3834, 0.8617], ["O", 0.3829, 0.6638, 0.827], ["O", 0.8921, 0.1637, 0.5249], ["O", 0.0514, 0.5017, 0.4785], ["O", 0.0014, 0.9418, 0.7361], ["Sm", 0.2215, 0.569, 0.8877], ["Sm", 0.9645, 0.5414, 0.8334], ["O", 0.9328, 0.7796, 0.6376], ["Sm", 0.5901, 0.9273, 0.5297], ["O", 0.4007, 0.5843, 0.6315], ["O", 0.2387, 0.1649, 0.7934], ["O", 0.6095, 0.4383, 0.6869], ["Sm", 0.856, 0.0991, 0.755], ["O", 0.1987, 0.5225, 0.9527], ["O", 0.6604, 0.6624, 0.6528], ["N", 0.2534, 0.8481, 0.8009], ["O", 0.2684, 0.763, 0.8927], ["O", 0.8901, 0.791, 0.9611], ["O", 0.7753, 0.0318, 0.9486], ["Sm", 0.4601, 0.7422, 0.8885], ["Si", 0.9568, 0.3365, 0.7465], ["Sm", 0.0948, 0.8385, 0.6028], ["O", 0.0796, 0.2368, 0.95], ["O", 0.242, 0.1301, 0.7039], ["O", 0.5219, 0.7449, 0.7182], ["O", 0.8178, 0.3055, 0.7524], ["N", 0.137, 0.6139, 0.8146], ["O", 0.0854, 0.9936, 0.4715], ["Si", 0.1915, 0.1695, 0.9267], ["O", 0.1509, 0.5923, 0.6802], ["Si", 0.56, 0.1271, 0.7517], ["O", 0.0353, 0.5557, 0.59], ["Sm", 0.7711, 0.6959, 0.9178], ["Sm", 0.9503, 0.9846, 0.5199], ["Si", 0.9449, 0.0224, 0.8377], ["Sm", 0.4701, 0.3353, 0.9178], ["Sm", 0.655, 0.6046, 0.7185], ["O", 0.3856, 0.8816, 0.9727], ["O", 0.9345, 0.6084, 0.8954], ["O", 0.5691, 0.0112, 0.4713], ["Sm", 0.137, 0.6167, 0.5245], ["Sm", 0.9958, 0.3146, 0.5055], ["O", 0.8181, 0.6358, 0.562], ["O", 0.407, 0.5113, 0.8922], ["O", 0.8826, 0.1473, 0.6846], ["O", 0.3627, 0.8842, 0.4492], ["Si", 0.8486, 0.7387, 0.5262], ["O", 0.7192, 0.8783, 0.8872], ["O", 0.835, 0.5016, 0.6267], ["N", 0.7721, 0.689, 0.4852], ["O", 0.5845, 0.763, 0.5703], ["Sm", 0.5915, 0.506, 0.6251], ["O", 0.6652, 0.1426, 0.7865]]}, "structure_after_r2scan": {"lattice_angstrom": [[11.361, 0.0, 0.0], [0.0, 11.361, 0.0], [0.0, 0.0, 32.808]], "sites_fractional": [["Ge", 0.9998, 0.9774, 0.4266], ["Ge", 0.26, 0.2739, 0.4374], ["Ge", 0.9862, 0.4803, 0.4246], ["Ge", 0.2709, 0.772, 0.426], ["Ge", 0.4856, 0.9809, 0.4282], ["Ge", 0.7523, 0.2753, 0.4342], ["Ge", 0.4777, 0.4796, 0.4301], ["Ge", 0.7837, 0.7679, 0.4374], ["Ge", 0.126, 0.3657, 0.3866], ["Ge", 0.369, 0.1298, 0.393], ["Ge", 0.1296, 0.8713, 0.3825], ["Ge", 0.3792, 0.6247, 0.3882], ["Ge", 0.6232, 0.3794, 0.3874], ["Ge", 0.8713, 0.1251, 0.394], ["Ge", 0.6292, 0.8656, 0.3911], ["Ge", 0.8764, 0.632, 0.3891], ["Ge", 0.9949, 0.2445, 0.3461], ["Ge", 0.2543, 0.0068, 0.3452], ["Ge", 0.0001, 0.7472, 0.3436], ["Ge", 0.2492, 0.5002, 0.346], ["Ge", 0.4973, 0.2479, 0.3468], ["Ge", 0.7495, 0.9988, 0.348], ["Ge", 0.504, 0.7482, 0.3455], ["Ge", 0.7509, 0.5036, 0.3458], ["Ge", 0.125, 0.125, 0.303], ["Ge", 0.375, 0.375, 0.303], ["Ge", 0.125, 0.625, 0.303], ["Ge", 0.375, 0.875, 0.303], ["Ge", 0.625, 0.125, 0.303], ["Ge", 0.875, 0.375, 0.303], ["Ge", 0.625, 0.625, 0.303], ["Ge", 0.875, 0.875, 0.303], ["Ge", 0.0, 0.0, 0.2597], ["Ge", 0.25, 0.25, 0.2597], ["Ge", 0.0, 0.5, 0.2597], ["Ge", 0.25, 0.75, 0.2597], ["Ge", 0.5, 0.0, 0.2597], ["Ge", 0.75, 0.25, 0.2597], ["Ge", 0.5, 0.5, 0.2597], ["Ge", 0.75, 0.75, 0.2597], ["Ge", 0.125, 0.375, 0.2164], ["Ge", 0.375, 0.125, 0.2164], ["Ge", 0.125, 0.875, 0.2164], ["Ge", 0.375, 0.625, 0.2164], ["Ge", 0.625, 0.375, 0.2164], ["Ge", 0.875, 0.125, 0.2164], ["Ge", 0.625, 0.875, 0.2164], ["Ge", 0.875, 0.625, 0.2164], ["Ge", 0.0, 0.25, 0.1731], ["Ge", 0.25, 0.0, 0.1731], ["Ge", 0.0, 0.75, 0.1731], ["Ge", 0.25, 0.5, 0.1731], ["Ge", 0.5, 0.25, 0.1731], ["Ge", 0.75, 0.0, 0.1731], ["Ge", 0.5, 0.75, 0.1731], ["Ge", 0.75, 0.5, 0.1731], ["Ge", 0.125, 0.125, 0.1299], ["Ge", 0.375, 0.375, 0.1299], ["Ge", 0.125, 0.625, 0.1299], ["Ge", 0.375, 0.875, 0.1299], ["Ge", 0.625, 0.125, 0.1299], ["Ge", 0.875, 0.375, 0.1299], ["Ge", 0.625, 0.625, 0.1299], ["Ge", 0.875, 0.875, 0.1299], ["Ge", 0.9952, 0.9979, 0.0845], ["Ge", 0.2498, 0.2463, 0.0893], ["Ge", 0.0041, 0.4984, 0.0873], ["Ge", 0.248, 0.7481, 0.0854], ["Ge", 0.5003, 0.9992, 0.0876], ["Ge", 0.7554, 0.2499, 0.088], ["Ge", 0.4977, 0.5086, 0.0874], ["Ge", 0.7464, 0.7589, 0.0846], ["Ge", 0.1354, 0.3715, 0.0463], ["Ge", 0.3686, 0.1199, 0.0466], ["Ge", 0.1247, 0.8729, 0.0401], ["Ge", 0.3789, 0.6315, 0.0412], ["Ge", 0.6318, 0.3849, 0.0496], ["Ge", 0.8663, 0.1229, 0.0409], ["Ge", 0.6293, 0.8999, 0.0393], ["Ge", 0.8674, 0.6148, 0.0455], ["Ge", 0.9968, 0.2591, 0.0059], ["Ge", 0.2761, 0.9758, 0.9996], ["Ge", 0.9721, 0.7539, 0.0036], ["Ge", 0.2761, 0.4753, 0.0029], ["Ge", 0.4971, 0.2603, 0.0152], ["Ge", 0.6898, 0.0822, 0.9947], ["Ge", 0.4943, 0.7779, 0.0007], ["Ge", 0.7764, 0.4659, 0.0009], ["Sm", 0.2915, 0.9688, 0.6582], ["N", 0.3723, 0.3779, 0.4502], ["O", 0.5576, 0.7221, 0.9563], ["O", 0.4784, 0.8741, 0.6416], ["O", 0.2189, 0.314, 0.6491], ["O", 0.906, 0.9979, 0.8903], ["O", 0.3195, 0.8716, 0.7187], ["O", 0.5919, 0.6374, 0.8669], ["Sm", 0.9334, 0.5738, 0.6724], ["O", 0.4389, 0.8846, 0.8566], ["Sm", 0.1522, 0.4929, 0.7462], ["Sm", 0.4394, 0.4833, 0.8332], ["O", 0.2672, 0.3267, 0.7378], ["Sm", 0.5724, 0.0553, 0.6187], ["O", 0.3972, 0.1248, 0.6339], ["Sm", 0.1009, 0.2355, 0.8333], ["O", 0.0211, 0.1823, 0.749], ["O", 0.5023, 0.9794, 0.7678], ["N", 0.8805, 0.3939, 0.5428], ["N", 0.2937, 0.6313, 0.7593], ["O", 0.0843, 0.402, 0.8713], ["O", 0.9828, 0.3765, 0.7055], ["Sm", 0.73, 0.2336, 0.5505], ["Sm", 0.0821, 0.187, 0.678], ["O", 0.0635, 0.9967, 0.8276], ["Sm", 0.3298, 0.6852, 0.6922], ["O", 0.9016, 0.1544, 0.8278], ["Sm", 0.3863, 0.2498, 0.685], ["O", 0.6148, 0.5399, 0.7953], ["O", 0.4186, 0.9072, 0.5482], ["Sm", 0.4207, 0.7966, 0.7798], ["O", 0.9886, 0.7424, 0.5272], ["Sm", 0.2485, 0.9069, 0.5136], ["N", 0.5839, 0.1886, 0.9749], ["O", 0.6947, 0.0919, 0.879], ["O", 0.686, 0.2936, 0.4827], ["O", 0.5912, 0.4053, 0.5535], ["O", 0.2444, 0.7787, 0.6374], ["O", 0.0098, 0.3808, 0.7857], ["O", 0.5263, 0.5242, 0.4799], ["Sm", 0.9048, 0.9284, 0.6765], ["O", 0.4506, 0.2192, 0.7645], ["O", 0.8002, 0.6588, 0.8325], ["O", 0.4105, 0.3862, 0.992], ["O", 0.2043, 0.2489, 0.4872], ["O", 0.8424, 0.622, 0.7315], ["O", 0.2753, 0.4799, 0.5509], ["O", 0.2101, 0.7356, 0.4733], ["O", 0.1026, 0.9619, 0.5566], ["O", 0.8836, 0.8885, 0.4518], ["Sm", 0.2331, 0.9279, 0.8664], ["Sm", 0.2183, 0.4844, 0.6203], ["O", 0.7524, 0.5179, 0.9507], ["N", 0.5845, 0.1167, 0.7055], ["O", 0.084, 0.9888, 0.6485], ["Si", 0.7685, 0.9958, 0.9063], ["O", 0.1551, 0.1267, 0.8877], ["O", 0.6616, 0.2451, 0.6191], ["Si", 0.6594, 0.6504, 0.8236], ["O", 0.6524, 0.0503, 0.5575], ["Sm", 0.4132, 0.3872, 0.5185], ["Sm", 0.724, 0.2521, 0.6837], ["Sm", 0.6159, 0.9498, 0.8341], ["O", 0.7701, 0.8959, 0.7315], ["O", 0.6254, 0.772, 0.8004], ["Sm", 0.404, 0.7473, 0.5916], ["Sm", 0.7098, 0.4953, 0.5061], ["Si", 0.3155, 0.2578, 0.7782], ["O", 0.2065, 0.0343, 0.9561], ["O", 0.8754, 0.3768, 0.4468], ["O", 0.8007, 0.8448, 0.55], ["O", 0.2984, 0.2422, 0.9358], ["Sm", 0.5917, 0.8948, 0.7024], ["Sm", 0.8947, 0.7735, 0.7744], ["Sm", 0.7263, 0.7582, 0.613], ["Sm", 0.9398, 0.4037, 0.9226], ["O", 0.5368, 0.3297, 0.8614], ["O", 0.7168, 0.9284, 0.647], ["Si", 0.2127, 0.688, 0.801], ["O", 0.2973, 0.3528, 0.8144], ["O", 0.8371, 0.9384, 0.8153], ["Sm", 0.1748, 0.9808, 0.7586], ["Sm", 0.7092, 0.2592, 0.8408], ["O", 0.2295, 0.7486, 0.5558], ["Si", 0.9034, 0.4937, 0.5789], ["N", 0.8872, 0.3599, 0.9891], ["O", 0.8258, 0.3839, 0.869], ["O", 0.3008, 0.6339, 0.8388], ["O", 0.8904, 0.1543, 0.5188], ["O", 0.0538, 0.4943, 0.4725], ["O", 0.9961, 0.9168, 0.7399], ["Sm", 0.1818, 0.578, 0.8962], ["Sm", 0.9445, 0.5159, 0.8333], ["O", 0.9228, 0.753, 0.6392], ["Sm", 0.5992, 0.8915, 0.5234], ["O", 0.4046, 0.5569, 0.6327], ["O", 0.2468, 0.1424, 0.7944], ["O", 0.5817, 0.4021, 0.688], ["Sm", 0.8433, 0.0723, 0.7584], ["O", 0.193, 0.5143, 0.9607], ["O", 0.6883, 0.6151, 0.657], ["N", 0.2327, 0.8368, 0.8037], ["O", 0.2409, 0.7692, 0.9048], ["O", 0.8952, 0.782, 0.9606], ["O", 0.7715, 0.0234, 0.954], ["Sm", 0.4367, 0.7263, 0.9018], ["Si", 0.9502, 0.3093, 0.7481], ["Sm", 0.0854, 0.8127, 0.6008], ["O", 0.0647, 0.2289, 0.955], ["O", 0.246, 0.1097, 0.7042], ["O", 0.5185, 0.7136, 0.7209], ["O", 0.8096, 0.2871, 0.7528], ["N", 0.0734, 0.6359, 0.8002], ["O", 0.083, 0.0046, 0.4709], ["Si", 0.1825, 0.1634, 0.9343], ["O", 0.1409, 0.5701, 0.681], ["Si", 0.5473, 0.1121, 0.7554], ["O", 0.0379, 0.5462, 0.5868], ["Sm", 0.7805, 0.6822, 0.9137], ["Sm", 0.9441, 0.9725, 0.5202], ["Si", 0.9304, 0.0184, 0.8421], ["Sm", 0.459, 0.3377, 0.9239], ["Sm", 0.6462, 0.5678, 0.7235], ["O", 0.3824, 0.8764, 0.9788], ["O", 0.9616, 0.5916, 0.8999], ["O", 0.5624, 0.0146, 0.4719], ["Sm", 0.1428, 0.6046, 0.52], ["Sm", 0.0059, 0.2985, 0.4993], ["O", 0.8202, 0.6131, 0.5609], ["O", 0.3879, 0.512, 0.9002], ["O", 0.8792, 0.1243, 0.6863], ["O", 0.3674, 0.8848, 0.4479], ["Si", 0.8483, 0.7234, 0.5281], ["O", 0.7094, 0.8706, 0.8938], ["O", 0.8448, 0.463, 0.623], ["N", 0.7637, 0.6955, 0.4864], ["O", 0.5856, 0.716, 0.5678], ["Sm", 0.5928, 0.471, 0.6228], ["O", 0.6541, 0.1233, 0.7894]]}, "definitions": "The barrier for holes is the channel's valence edge less the insulator's, and that for electrons is the insulator's conduction edge less the channel's. By our own rule, the glass's valence edge passes over one filled level for every 20 anions, which in oxides usually puts it 0.2 to 0.7 eV under the highest, and with nitrogen can put it further. Its conduction edge passes over up to as many empty levels that are spread over fewer than ten atoms.", "run_times": ["r²SCAN and HSE06 on the channel's crystal in our DFT code (8 atoms): 44 s on 16 vCPUs (Intel Xeon).", "melt, quench and vibrations of the glass with PET-MAD, 6 runs (101 atoms): 2,390 to 2,556 s each on 4 vCPUs (AMD EPYC).", "r²SCAN relaxation of the glass in our DFT code, 6 runs (101 atoms): 159 to 736 s each on 16 vCPUs (AMD EPYC, Intel Xeon).", "levels of the glass in our DFT code, once with HSE06 and twice with dielectric-dependent PBE0, 6 runs (101 atoms): 459 to 633 s each on 16 vCPUs (AMD EPYC, Intel Xeon).", "melt and quench of the insulator on the channel with PET-MAD, 10 runs (227 atoms): 548 to 1,308 s each on 16 vCPUs (AMD EPYC, Intel Xeon).", "r²SCAN relaxation of the stack in our DFT code, 10 runs (227 atoms): 321 to 969 s each on 16 vCPUs (AMD EPYC, Intel Xeon)."]}